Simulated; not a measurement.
{"formula": "Mn2FeB2", "space_group": "Cmmm", "property": "plasma frequency and Fermi velocity", "method": {"name": "r²SCAN", "program": "The DFT code and BoltzTraP2 26.3.1", "known_error": "In our tests on 28 metals, its plasma frequencies missed the measured ones by 13% in the median and were mostly too high, most of all in the magnets Fe and FeSn, at 1.7 and 2.6 times the measured."}, "notes": ["BoltzTraP2 interpolated the bands from 735 irreducible k-points. The sums over the Fermi surface are at 300 K, without spin–orbit coupling. The plasma frequency is Drude's, unscreened. All electrons are taken to have one mean free path λ, which isn't calculated. Correlations that make electrons heavier are left out.", "These are the figures of the magnetic order that is given, and can change much with that order.", "The remaining notes are on the crystal's structure and ground state.", "r²SCAN puts the magnetic metals Cr, Fe and Co too low in energy beside many of their compounds, so one that has been made can seem unstable, most of all where that element is among its competing phases.", "r²SCAN can give a metal moments that are too large, or that the real one lacks, and can choose the wrong order."], "structure": {"cell": {"a": 2.926, "b": 10.662, "c": 2.905}, "sites": [["Mn", "4i", 0, 0.1406, 0], ["Fe", "2c", 0.5, 0, 0.5], ["B", "4j", 0, 0.2966, 0.5]], "relaxed_in": "r²SCAN", "starting_structure": "a calculated one from the Open Quantum Materials Database"}, "values": {"plasma_frequency_eV": 4.29, "rms_fermi_velocity_1e5_m_per_s": 3.86, "resistivity_times_mean_free_path_1e-16_ohm_m2": 11.6, "lowest_plasma_frequency_eV": 3.99, "highest_plasma_frequency_eV": 4.49, "resistivity_times_mean_free_path_along_best_axis_1e-16_ohm_m2": 10.7, "resistivity_times_mean_free_path_along_worst_axis_1e-16_ohm_m2": 13.4, "spin_polarisation_of_current_percent": 20}, "ground_state": {"method": "r²SCAN", "program": "dft", "energy_above_hull_meV_per_atom": 67, "magnetic_order": "ferromagnetic"}, "notes_on_the_results": {"notes": ["The plasma frequency is 4.49 eV along c, 4.38 along a and 3.99 along b, with a root mean square of 4.29.", "The resistivity times λ is 10.7 × 10⁻¹⁶ Ω m² along c, 11.0 along a and 13.4 along b, with a harmonic mean of 11.6.", "The mean plasma frequency is 3.32 eV for the majority spin and 2.71 eV for the minority spin, which add in squares. In these sums the two spins have 0.20 and 0.23 states per eV and atom, with root-mean-square velocities of 4.41 and 3.31 × 10⁵ m/s. With one relaxation time, the current's spin polarisation is 20%, in favour of the majority spin.", "The remaining notes are on the crystal's structure and ground state.", "Another structure of this formula, one from Alexandria in space group P4/mbm, lies 31 meV per atom below the crystal."]}, "run_times": {"this_property": ["r²SCAN single point with band energies, 3 runs (5 atoms, 1,944 k-points, spin-polarised): from 10 s (bands at 264 k-points) to 13 s (bands at 320 k-points) on 16 vCPUs (AMD EPYC), summing to 34 s.", "BoltzTraP2, band interpolation and Boltzmann transport, 2 runs (5 atoms, 9 bands): 6 s (264 irreducible k-points) and 8 s (735 irreducible k-points) on 4 vCPUs (AMD EPYC).", "Together these used 10 vCPU-minutes."]}}